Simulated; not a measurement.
{"formula": "Ca3RhC4", "space_group": "C2/m", "property": "Bader charges", "method": {"name": "r²SCAN, with Bader's analysis of the density", "program": "our DFT code", "known_error": "In our tests on over 100 crystals, our DFT code's and VASP's mean charges of an element differed by 0.01 e in the median, and by about 0.3 e at most, in perchlorates, where our DFT code's match a calculation with all the electrons."}, "notes": ["Sites are numbered by element in the order of the structure's list, and are given only where an element's atoms differ by 0.05 e or more.", "A Bader charge is not an oxidation state: in a salt it's usually smaller, and in an alloy it also counts how the atoms share the space.", "Our own script averages the atoms' charges, and gives any maximum of the density on a bond between two like atoms of a non-metal or metalloid to those atoms.", "Electrons between the atoms, as in an electride, count as an atom's unless the density has a maximum there."], "caution": "The crystal's structure or ground state is in some doubt; see the notes after the results.", "values": {"mean_charges_e": {"Ca": 1.44, "Rh": -0.69, "C": -0.91}, "charges_of_unlike_sites_e": {"Ca1": 1.41, "Ca2": 1.46, "C1": -0.87, "C2": -0.95}, "mean_basin_volumes_Å3": {"Ca": 13.4, "Rh": 23.6, "C": 16.1}}, "structure": {"cell": {"a": 15.53, "b": 3.637, "c": 4.693, "beta": 104.33}, "sites": [["Ca", "2a", 0, 0, 0], ["Ca", "4i", 0.1696, 0, 0.7112], ["Rh", "2d", 0, 0.5, 0.5], ["C", "4i", 0.3386, 0, 0.8289], ["C", "4i", 0.3984, 0, 0.6806]], "relaxed_in": "r²SCAN", "starting_structure": "a calculated one from the Alexandria database"}, "ground_state": {"method": "r²SCAN", "program": "our DFT code", "energy_above_hull_meV_per_atom": 36, "magnetic_order": "none"}, "notes_on_the_results": {"notes": ["The remaining notes are on the crystal's structure and ground state.", "Started from a learned potential's guess instead, DFT relaxes the crystal into another form, with space group C2/m and 16.04 Å³ per atom, which is 13 meV per atom lower.", "Another structure of this formula, one from OQMD in space group C2/m too, with much the same sites, lies 13 meV per atom below the crystal."]}, "run_times": {"this_property": ["Our DFT code, r²SCAN single point with Bader charges (8 atoms, 825 k-points): 11 s on 16 vCPUs (AMD EPYC)."]}}